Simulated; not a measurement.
{"formula": "Ca2Mg2Cu", "space_group": "Ibam", "property": "plasma frequency and Fermi velocity", "method": {"name": "r²SCAN", "program": "The DFT code and BoltzTraP2 26.3.1", "known_error": "In our tests on 28 metals, its plasma frequencies missed the measured ones by 13% in the median and were mostly too high, most of all in the magnets Fe and FeSn, at 1.7 and 2.6 times the measured."}, "notes": ["BoltzTraP2 interpolated the bands from 6581 irreducible k-points. The sums over the Fermi surface are at 300 K, without spin–orbit coupling. The plasma frequency is Drude's, unscreened. All electrons are taken to have one mean free path λ, which isn't calculated. Correlations that make electrons heavier are left out."], "values": {"plasma_frequency_eV": 4.03, "rms_fermi_velocity_1e5_m_per_s": 4.96, "resistivity_times_mean_free_path_1e-16_ohm_m2": 16.6, "lowest_plasma_frequency_eV": 3.48, "highest_plasma_frequency_eV": 4.64, "resistivity_times_mean_free_path_along_best_axis_1e-16_ohm_m2": 12.8, "resistivity_times_mean_free_path_along_worst_axis_1e-16_ohm_m2": 21.6}, "structure": {"cell": {"a": 6.606, "b": 14.199, "c": 5.686}, "sites": [["Ca", "8j", 0.1838, 0.1684, 0], ["Mg", "8j", 0.1764, 0.432, 0], ["Cu", "4a", 0, 0, 0.25]], "relaxed_in": "r²SCAN", "starting_structure": "a calculated one from the Alexandria database"}, "ground_state": {"method": "r²SCAN", "program": "dft", "energy_above_hull_meV_per_atom": 62, "magnetic_order": "none"}, "notes_on_the_results": {"notes": ["The plasma frequency is 4.64 eV along a, 3.87 along c and 3.48 along b, with a root mean square of 4.03. On their own k-mesh, these sums have 0.67 states per eV and atom at the Fermi level.", "The resistivity times λ is 12.8 × 10⁻¹⁶ Ω m² along a, 17.8 along c and 21.6 along b, with a harmonic mean of 16.6."]}, "run_times": {"this_property": ["r²SCAN single point with band energies, 15 runs (10 atoms, 160 k-points): from 10 s (bands at 65 k-points) to 54 s (bands at 1,645 k-points) on 16 vCPUs (AMD EPYC), summing to 7.0 min.", "BoltzTraP2, band interpolation and Boltzmann transport, 5 runs (10 atoms, 7 bands): from 4 s (65 irreducible k-points) to 32 s (2,349 irreducible k-points) on 4 vCPUs (Intel Xeon), summing to 53 s.", "BoltzTraP2, band interpolation and Boltzmann transport (10 atoms, 7 bands, 6,581 irreducible k-points): 2.0 min on 32 vCPUs (AMD EPYC).", "Together these used 3.0 vCPU-hours."]}}